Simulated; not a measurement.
{"kind": "a ferroelectric domain wall's energy and its barrier to moving", "material": "HfO₂", "phase": "the polar orthorhombic phase (Pca2₁), with its long axis a, its polar and spacer layers of oxygen stacked along b, and its polar axis c. Its non-polar parent is taken as the cubic fluorite", "condition": "a bulk crystal strained across its polar axis, by −3% in both directions, with c relaxed, as in a film", "wall": "180° wall on (010), with the tetragonal pattern kept and the polar layers in register", "domains": "B is A under the operation (−a,b,−c) about a cation's site of the cubic fluorite. The tetragonal pattern is the oxygen columns' alternating shift along a.", "route": "As the wall moves, each oxygen stays within its own tetrahedron of cations.", "method": "Plane-wave PAW DFT at 0 K, with no applied field and no zero-point energy, in our DFT code, whose builds are named with the runs below. The main method is r²SCAN+rVV10, on whose forces the structures were relaxed. The periodic cell has 132 sites and two walls, and is 54 Å long. Its first two vectors are the single domain's, and its third was free, under that domain's own stress, so that the energies are enthalpies. The two domains were joined at a plane and relaxed, from 1 start. The learned potential PET-MAD then relaxed 15 shaken or shifted copies of one wall, and DFT tried 2 of the other forms that it found. The step is a climbing elastic band of 9 images, on which one wall moves by 4.87 Å to its next like place, everywhere at once. PET-MAD relaxed 4 starting paths, and DFT 1 of them, with steps that the potential proposed. For those starts and steps, a rough term for long-range electric fields was added to the potential. All that was done again in r²SCAN and PBEsol, each from its own relaxed crystal. The values in LDA and HSE06 are single points on the main method's structures, stretched to each one's own lattice, which tend to agree better than separate relaxations would. At this wall the LDA can favour the form halfway through a step, where it usually has no point. So its barriers, which count from a band's ends, can lie far under its highest climbs, as they did by 21 to 69% in three alloys that are rich in Zr. Our DFT code's energies are on a 4×4×1 k-mesh through Γ, where the relaxations had it shifted, at a cutoff of 540 eV (510 in HSE06). Its search for lower electronic states was on for each of those points, which were closed shells, without spin. A real wall moves far more easily, by small nuclei and with the help of heat.", "numerical_checks": "In a few early wurtzites and PbTiO₃, VASP's wall energies and barriers on the same structures lay within 3% of these. In 19 walls a search three times as wide changed no energy by over 0.1%, and lowered no barrier by over 3.4 mJ/m² (7%). In short cells of 17 wurtzites and PbTiO₃ the RPA's wall energies lay 3 to 14% over r²SCAN's, and its barriers within 9%. In AgI, CuI and CuBr its energies were 25 to 290% higher, and its barriers up to 41%. In nine fluorites its energies lay within 3%, but for the Pbca wall's, which were about 10 mJ/m² (35 to 71%) lower, and its barriers were up to 54% higher. In longer cells GaN's values moved by under 1%, and the energy and barrier of PbTiO₃'s 90° wall by 1.5 and 11%.", "series": ["The 180° wall on (010), with the tetragonal pattern kept and the polar layers in register, moving so that each oxygen stays within its own tetrahedron of cations, in bulk HfO₂ that is strained across its polar axis, changing the biaxial strain"], "lab_check": "No measured wall energy, barrier or binding energy was found for HfO₂ or ZrO₂, so these values are unchecked. Of the first twelve 180° walls calculated in Hf₀.₅Zr₀.₅O₂, the main method's lowest is the one that is locally Pbca, which is the one that has been imaged (PMC8814215). That is a weak test, since earlier calculations agree. A preprint's line scans find more La at two of HfO₂'s walls than in the domains (arXiv:2603.15041), and our mark, set beforehand, was that La paired with a vacancy binds by over 0.05 eV at more than half of the walls. It does so at four of the six that were calculated, one of them by only 0.07 eV, and the other two give no binding, since the vacancy hops. That too is weak, as it tests only a sign, and our rule for telling a hop was settled after those runs.", "wall_energy_mJ_per_m2": {"r²SCAN+rVV10": 546.8, "r²SCAN": 519.0, "PBEsol": 507.4, "LDA": 541.6, "HSE06": 500.7}, "barrier_to_one_step_mJ_per_m2": {"r²SCAN+rVV10": 35.9, "r²SCAN": 45.9, "PBEsol": 26.1, "LDA": 1.7, "HSE06": 24.6}, "agreement": "The methods agree on the sign of the wall's energy, and span 8% of the largest value. The methods agree on the sign of the barrier, and span 96% of the largest value.", "frame": "The wall lies in the xy plane, with the domain A above it and B below, and a step moves it upwards, so that B grows. From the non-polar parent, A's cations are shifted against its anions towards +x, and B's towards −x, and at a 90° wall both towards +z as well. A row is a line of atoms along x.", "in_r²SCAN+rVV10": {"single_domain": {"lattice_Å": {"a": 5.074, "b": 4.867, "c": 5.148}, "tensile_stress_GPa": {"a": -17.2, "b": -15.8, "c": 0.0}, "change_of_polarisation_as_the_wall_passes_by_Berry_phases_µC_per_cm2": 126.9}, "expansion_across_the_wall_pm": 10, "offset_of_A's_cation_lattice_from_B's_along_x_and_y_pm": [6, 0], "rows_across_the_wall": {"columns": "element, height above the wall (Å), shift along x (Å) from the middle of its four cations in the cubic parent", "rows": ["O -7.3 0.600", "O -7.3 0.610", "O -4.9 0.009", "O -4.9 0.006", "O -2.5 0.412", "O -2.5 0.559", "O 0.0 0.000", "O 0.0 0.000", "O 2.4 -0.406", "O 2.4 -0.555", "O 4.8 -0.010", "O 4.8 -0.006", "O 7.3 -0.601", "O 7.3 -0.608"]}, "bonds_and_charges": {"about": "An ion's neighbours are the counter-ions within 1.27 times the mean of its three shortest bonds.", "in_a_domain": {"O": {"least_and_most_Bader_charge": [-1.37, -1.35]}, "Hf": {"ions_by_number_of_neighbours": {"7": 4}, "shortest_mean_longest_bond_Å": [1.999, 2.117, 2.186], "least_and_most_Bader_charge": [2.72, 2.72]}}, "within_2.9_Å_of_the_wall": {"O": {"least_and_most_Bader_charge": [-1.38, -1.33]}, "Hf": {"ions_by_number_of_neighbours": {"7": 4}, "shortest_mean_longest_bond_Å": [2.003, 2.134, 2.308], "least_and_most_Bader_charge": [2.73, 2.73]}}, "the_same_at_the_top_of_the_step": {"Hf": {"ions_by_number_of_neighbours": {"7": 4, "8": 2}, "shortest_mean_longest_bond_Å": [1.983, 2.154, 2.402], "least_and_most_Bader_charge": [2.72, 2.75]}, "O": {"least_and_most_Bader_charge": [-1.38, -1.34]}}}, "step": {"wall's_area_in_the_cell_Å2": 26.1, "images'_energies_meV": [0, 15, 45, 58, 37, 19, 38, 58, 40, 14, 0], "share_of_the_step's_dipole_by_formal_charges": [0.0, 0.07, 0.18, 0.31, 0.42, 0.5, 0.58, 0.69, 0.83, 0.93, 1.0], "furthest_move": "O, by 1.25 Å", "order": "The cell's 2 moving rows go together.", "field_that_would_tilt_every_image_below_the_start_to_first_order_MV_per_cm": 2.4}}, "in_r²SCAN": {"lattice_Å": {"a": 5.089, "b": 4.879, "c": 5.161}, "tensile_stress_GPa": {"a": -16.7, "b": -15.6, "c": 0.0}, "change_of_polarisation_as_the_wall_passes_by_Berry_phases_µC_per_cm2": 124.2}, "in_PBEsol": {"lattice_Å": {"a": 5.071, "b": 4.867, "c": 5.149}, "tensile_stress_GPa": {"a": -16.3, "b": -15.0, "c": 0.0}, "change_of_polarisation_as_the_wall_passes_by_Berry_phases_µC_per_cm2": 127.2}, "band_edges": {"about": "On the k-mesh, with the potentials lined up in the middles of the domains.", "r²SCAN+rVV10": {"gap_of_a_single_domain_eV": 4.899, "gap_of_the_cell_with_walls_eV": 4.797, "shifts_of_its_valence_and_conduction_edges_eV": [0.14, 0.04]}, "HSE06": {"gap_of_a_single_domain_eV": 6.049, "gap_of_the_cell_with_walls_eV": 5.924, "shifts_of_its_valence_and_conduction_edges_eV": [0.16, 0.04]}}, "structure_in_r²SCAN+rVV10": {"about": "The atoms within 5.5 Å of the plane where the domains were joined, in Å.", "cell": [[5.148, 0.0, 0.0], [0.0, 5.074, 0.0], [0.001, 0.0, 53.736]], "atoms": ["O 1.266 1.216 -5.124", "O 3.841 1.322 -5.124", "O 1.263 3.739 -4.687", "O 3.837 3.873 -4.687", "Hf -0.038 2.381 -3.781", "Hf 2.536 0.157 -3.781", "O 1.717 1.804 -2.746", "O 4.292 0.734 -2.747", "O 1.865 4.379 -2.139", "O 4.439 3.233 -2.139", "Hf 0.075 -0.077 -1.170", "Hf 2.650 2.614 -1.170", "O 1.291 1.164 0.003", "O 3.866 1.373 0.003", "O 1.292 3.587 0.004", "O 3.866 4.025 0.004", "Hf -0.067 2.613 1.178", "Hf 2.507 -0.076 1.178", "O 0.871 1.800 2.751", "O 3.445 0.737 2.750", "O 0.721 4.376 2.149", "O 3.295 3.235 2.149", "Hf 0.046 0.156 3.788", "Hf 2.620 2.380 3.788", "O 1.313 1.215 5.131", "O 3.887 1.321 5.131", "O 1.317 3.737 4.696", "O 3.891 3.874 4.696"]}, "run_times": ["r²SCAN+rVV10 relaxation of the unit cell in our DFT code, with starts or steps proposed by the learned potential PET-MAD, and its Berry phases, 2 runs (12 atoms): 73 to 81 s each on 8 vCPUs (AMD EPYC).", "r²SCAN+rVV10 relaxations and elastic bands of a clean wall in our DFT code, with starts or steps proposed by the learned potential PET-MAD and a rough term for long-range fields (132 atoms): 7,100 s on 16 vCPUs (AMD EPYC).", "r²SCAN+rVV10 single points in our DFT code, with a search for lower electronic states (132 atoms): 1,349 s on 16 vCPUs (AMD EPYC).", "LDA relaxation of the unit cell in our DFT code, with starts or steps proposed by the learned potential PET-MAD, and its Berry phases, 2 runs (12 atoms): 55 to 117 s each on 8 vCPUs (AMD EPYC).", "LDA single points in our DFT code, with a search for lower electronic states (132 atoms): 385 s on 16 vCPUs (AMD EPYC).", "HSE06 relaxation of the unit cell in our DFT code, with starts or steps proposed by the learned potential PET-MAD, 2 runs (12 atoms): 63 to 98 s each on 8 vCPUs (AMD EPYC).", "HSE06 single points in our DFT code, with a search for lower electronic states (132 atoms): 159 s on one H200.", "r²SCAN relaxation of the unit cell in our DFT code, with starts or steps proposed by the learned potential PET-MAD, and its Berry phases, 2 runs (12 atoms): 61 to 109 s each on 8 vCPUs (AMD EPYC).", "r²SCAN relaxations and elastic bands of a clean wall in our DFT code, with starts or steps proposed by the learned potential PET-MAD and a rough term for long-range fields (132 atoms): 6,218 s on 16 vCPUs (AMD EPYC).", "r²SCAN single points in our DFT code, with a search for lower electronic states (132 atoms): 1,034 s on 16 vCPUs (AMD EPYC).", "PBEsol relaxation of the unit cell in our DFT code, with starts or steps proposed by the learned potential PET-MAD, and its Berry phases, 2 runs (12 atoms): 63 to 84 s each on 8 vCPUs (AMD EPYC).", "PBEsol relaxations and elastic bands of a clean wall in our DFT code, with starts or steps proposed by the learned potential PET-MAD and a rough term for long-range fields (132 atoms): 6,181 s on 16 vCPUs (AMD EPYC).", "PBEsol single points in our DFT code, with a search for lower electronic states (132 atoms): 378 s on 16 vCPUs (AMD EPYC)."]}